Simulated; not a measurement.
{"formula": "Ti11Co4Pd9", "space_group": "Cmmm", "property": "plasma frequency and Fermi velocity", "method": {"name": "r²SCAN", "program": "The DFT code and BoltzTraP2 26.3.1", "known_error": "In our tests on 28 metals, its plasma frequencies missed the measured ones by 13% in the median and were mostly too high, most of all in the magnets Fe and FeSn, at 1.7 and 2.6 times the measured."}, "notes": ["BoltzTraP2 interpolated the bands from 1865 irreducible k-points. The sums over the Fermi surface are at 300 K, without spin–orbit coupling. The plasma frequency is Drude's, unscreened. All electrons are taken to have one mean free path λ, which isn't calculated. Correlations that make electrons heavier are left out.", "These are the figures of the magnetic order that is given, and can change much with that order.", "The remaining notes are on the crystal's structure and ground state.", "r²SCAN puts the magnetic metals Cr, Fe and Co too low in energy beside many of their compounds, so one that has been made can seem unstable, most of all where that element is among its competing phases.", "r²SCAN can give a metal moments that are too large, or that the real one lacks, and can choose the wrong order."], "caution": "The crystal's structure or ground state is in some doubt; see the notes after the results.", "values": {"plasma_frequency_eV": 2.26, "rms_fermi_velocity_1e5_m_per_s": 1.97, "resistivity_times_mean_free_path_1e-16_ohm_m2": 21.1, "lowest_plasma_frequency_eV": 2.05, "highest_plasma_frequency_eV": 2.5, "resistivity_times_mean_free_path_along_best_axis_1e-16_ohm_m2": 18.1, "resistivity_times_mean_free_path_along_worst_axis_1e-16_ohm_m2": 24.7, "spin_polarisation_of_current_percent": 14}, "structure": {"cell": {"a": 13.059, "b": 18.744, "c": 2.864}, "sites": [["Ti", "2a", 0, 0, 0], ["Ti", "4g", 0.3089, 0, 0], ["Ti", "4i", 0, 0.1517, 0], ["Ti", "4i", 0, 0.3663, 0], ["Ti", "8p", 0.2475, 0.1716, 0], ["Co", "8q", 0.1462, 0.3978, 0.5], ["Pd", "2c", 0.5, 0, 0.5], ["Pd", "8q", 0.1063, 0.2542, 0.5], ["Pd", "8q", 0.1482, 0.0739, 0.5]], "relaxed_in": "r²SCAN", "starting_structure": "a calculated one from the Alexandria database"}, "ground_state": {"method": "r²SCAN", "program": "dft", "energy_above_hull_meV_per_atom": 43, "magnetic_order": "ferromagnetic", "kind_of_order_is_decided_in_this_method": false}, "notes_on_the_results": {"notes": ["The plasma frequency is 2.50 eV along c, 2.19 along b and 2.05 along a, with a root mean square of 2.26.", "The resistivity times λ is 18.1 × 10⁻¹⁶ Ω m² along c, 21.6 along b and 24.7 along a, with a harmonic mean of 21.1.", "The mean plasma frequency is 1.71 eV for the majority spin and 1.47 eV for the minority spin, which add in squares. In these sums the two spins have 0.38 and 0.34 states per eV and atom, with root-mean-square velocities of 2.06 and 1.88 × 10⁵ m/s. With one relaxation time, the current's spin polarisation is 14%, in favour of the majority spin.", "The remaining notes are on the crystal's structure and ground state.", "The magnetic order is undecided, since the lowest states are too close to rank with confidence."]}, "run_times": {"this_property": ["r²SCAN single point with band energies, 25 runs (24 atoms, 264 k-points, spin-polarised): from 56 s (bands at 136 k-points) to 6.8 min (bands at 183 k-points) on 16 vCPUs, summing to 82 min.", "BoltzTraP2, band interpolation and Boltzmann transport, 5 runs (24 atoms): from 5 s (38 bands, 45 irreducible k-points) to 25 s (41 bands, 1,865 irreducible k-points) on 4 vCPUs (AMD EPYC), summing to 49 s.", "Together these used 22 vCPU-hours."]}}